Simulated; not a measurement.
{"property": "core-level binding energies and their shifts (XPS)", "surface": "bare Rh(111)", "species": "tBuOH (tert-butanol), adsorbed whole. Its O is bonded to 1 Rh of the surface.", "structure_from": "r²SCAN+rVV10 in our DFT code relaxed it, after a search with a learned potential. It's the lowest structure found in which the adsorbate stays whole, and its reactions, which may lead lower, weren't searched for. In that functional it lies at -1.05 eV from the clean slab and the free adsorbate.", "series": ["Core levels after adsorption of water and the alcohols, ROH, on bare Rh(111), changing the group R", "Core levels after adsorption of tBuOH on the close-packed faces of bare metals, changing the metal"], "slab": "The slab was cut from the bulk crystal, with 4 atomic layers. The lowest 2 are held at the bulk's places. Here its cell has 64 Rh, 4 C, O and 10 H in all, on 0.99 nm², which makes 1.01 of the added species per nm².", "definition": "A binding energy is the energy that takes one electron out of that atom's core shell, with the other electrons relaxed and the nuclei held, as in the main line of an X-ray photoelectron spectrum (XPS). It counts from the Fermi level. For a shift from a gas, the clean face's work function is added. A shift is this line less the other, so that a positive one is a higher binding energy. Its initial-state part is the change in the depth of the shell's Kohn–Sham level without a hole, and its final-state part is the rest, which is negative where the hole is better screened. Satellites, multiplets and vibrations are left out.", "method": "Plane-wave PAW DFT in VASP 6.6.1, in r²SCAN, RPBE and PBEsol, all on that one structure, with a cutoff of 450 eV, real-space projectors, Gaussian smearing of 0.15 eV, a Γ-centred 3×3 mesh, and the Coulomb kernel cut off across the vacuum. The PAW files are Rh, C, O and H. Each energy is the difference of two self-consistent total energies, with and without the hole (ΔSCF). The hole is spherical and has no spin, and the rest of the core is frozen. The runs have no spin. The electron goes to the Fermi level. Our own classical correction, for a charge and its mirror image with the calculated dipole, takes out the repulsion of the hole's periodic images. Charges are Bader's, from critic2, and count the hole's own. They're only a rough guide to a shift, since a hole makes its atom's basin swell, and the border between two atoms of one element moves easily. So a species' gain of Bader electrons overstates what the hole draws from the slab, most of all where its atom is bonded to the surface. A bond here is a distance within about 0.4 Å of the sum of two covalent radii.", "scale": "The calculation gives only differences, so each functional is made to match one measured line of each element, which no shift depends on: O 1s at 539.9 eV in H2O gas (as given by Ozaki et al., 2016); C 1s at 290.84 eV in CH4 gas (as given by Wang and Chong, 2025); Rh 3d5/2 at 307.2 eV from the Fermi level in rhodium (as given by the X-Ray Data Booklet).", "known_errors": "Our lab check was on faces of metals, clean and with atoms or small molecules. r²SCAN missed 19 measured shifts of the substrate's own top atoms by 0.07 eV on average, or 20% of their mean size (RPBE by 0.06 eV and PBEsol by 0.06 eV), and by 0.1 at most, and had the right sign in 15 of the 15 of 0.2 eV or more. It missed 34 binding energies by 0.20 eV on average, or 0.05% (RPBE by 0.26 eV and PBEsol by 0.27 eV), and by 0.7 at most. In a change of those from one species or surface to another it missed by 0.29 eV, or 23% of the changes' mean size. That met our own marks. It had no case like this one, with such a species on this sort of substrate, so these values' errors may be larger. On the molecules by which we chose the PAW files, r²SCAN's shifts differed on average from those of all-electron PySCF, whose whole core relaxes, by 0.03 eV for O (2%; 8 molecules; 0.05 eV in the final-state part alone) and 0.05 eV for C (1%; 10 molecules; 0.03 eV in the final-state part alone). No all-electron calculation has tested the frozen core of Rh. In tests on Al, Cu or Ru, a line moved by 0.02 eV on average and 0.07 at most with the holes twice as far apart, at the same coverage (6 holes, in PBEsol); by 0.01 eV on average and 0.02 at most with a finer k-mesh (6 holes, in PBEsol); by 0.04 eV on average and 0.14 at most with a cutoff of 600 eV and exact projectors (6 holes, in r²SCAN). At the top of a tall species the holes' distance moved one by 0.11 eV. No thicker slab of a metal was tested. No shift of a surface species from a free molecule was checked against measurements, and such a one also has the error of the face's vacuum level. The lines are for this coverage, and include the field of the species in the other cells. In three PBEsol tests outside metals, a quarter of the coverage moved a line by 0.14 to 0.37 eV, or 14 to 27% of the species' change to the vacuum level. A line also depends on its structure: bonds 0.02 Å shorter moved one molecule's Hf 4f by 0.22 eV.", "substrate": {"about": "Its own lines are of a hole in a supercell of 64 atoms of the bulk crystal, at the slab's calculated lattice. The scales' crystals have lattices of their own, so even a pure metal's line can differ a little from the one that sets its scale.", "binding_energy_eV": {"Rh 3d5/2": {"r²SCAN": 307.22, "RPBE": 307.22, "PBEsol": 307.22}}, "clean_face's_work_function_eV": {"r²SCAN": 5.14, "RPBE": 4.97, "PBEsol": 5.29}, "work_function_with_the_species_in_r²SCAN_eV": 3.96}, "lines": [{"line": "O 1s", "atom": "O1", "which_is": "O in tBuOH, bonded to H and C, and to Rh of the surface", "atoms_like_it_with_itself": 1, "bond_lengths_ang": {"H": [0.97], "C": [1.47], "surface Rh": [2.21]}, "height_over_the_clean_face's_outermost_heavy_atom_ang": 2.3, "binding_energy_eV": {"r²SCAN": 532.61, "RPBE": 532.57, "PBEsol": 532.56}, "shifts": [{"from": "free tBuOH's O bonded to H and C", "eV": {"r²SCAN": -0.53, "RPBE": -0.69, "PBEsol": -0.5}, "initial-state_part_in_r²SCAN_eV": 2.5, "final-state_part_in_r²SCAN_eV": -3.03}], "in_r²SCAN": {"bader_charge_without_and_with_the_hole_e": [-1.16, -0.8], "species'_gain_of_bader_electrons_with_the_hole": 0.42, "correction_for_the_hole's_images_already_included_eV": -0.05}}, {"line": "C 1s", "atom": "C2", "which_is": "C in tBuOH, bonded to O and 3 C", "atoms_like_it_with_itself": 1, "bond_lengths_ang": {"O": [1.47], "C": [1.51, 1.52, 1.52]}, "height_over_the_clean_face's_outermost_heavy_atom_ang": 3.4, "binding_energy_eV": {"r²SCAN": 286.71, "RPBE": 286.64, "PBEsol": 286.62}, "shifts": [{"from": "free tBuOH's C bonded to O and 3 C", "eV": {"r²SCAN": -0.36, "RPBE": -0.52, "PBEsol": -0.4}, "initial-state_part_in_r²SCAN_eV": 1.68, "final-state_part_in_r²SCAN_eV": -2.04}], "in_r²SCAN": {"bader_charge_without_and_with_the_hole_e": [0.44, -0.61], "species'_gain_of_bader_electrons_with_the_hole": 0.39, "correction_for_the_hole's_images_already_included_eV": -0.13}}, {"line": "C 1s", "atom": "C3", "which_is": "C in tBuOH, bonded to 3 H and C", "atoms_like_it_with_itself": 3, "bond_lengths_ang": {"H": [1.09, 1.09, 1.1], "C": [1.52]}, "height_over_the_clean_face's_outermost_heavy_atom_ang": 3.3, "binding_energy_eV": {"r²SCAN": 284.54, "RPBE": 284.54, "PBEsol": 284.39}, "shifts": [{"from": "free tBuOH's C bonded to 3 H and C", "eV": {"r²SCAN": -0.8, "RPBE": -0.93, "PBEsol": -0.83}, "initial-state_part_in_r²SCAN_eV": 1.39, "final-state_part_in_r²SCAN_eV": -2.19}], "in_r²SCAN": {"bader_charge_without_and_with_the_hole_e": [0.02, -1.11], "species'_gain_of_bader_electrons_with_the_hole": 0.33, "range_of_the_like_atoms'_initial-state_shifts_from_this_one_eV": [-0.05, 0.13], "correction_for_the_hole's_images_already_included_eV": -0.11}}, {"line": "Rh 3d5/2", "atom": "Rh4", "which_is": "surface Rh bonded to 9 Rh, and to O of the species", "atoms_like_it_with_itself": 1, "bond_lengths_ang": {"Rh": "2.69 to 2.71", "species O": [2.21]}, "height_over_the_clean_face's_outermost_heavy_atom_ang": 0.1, "binding_energy_eV": {"r²SCAN": 307.0, "RPBE": 306.97, "PBEsol": 306.99}, "shifts": [{"from": "the substrate's own line", "eV": {"r²SCAN": -0.22, "RPBE": -0.25, "PBEsol": -0.23}, "initial-state_part_in_r²SCAN_eV": -0.28, "final-state_part_in_r²SCAN_eV": 0.06}], "in_r²SCAN": {"bader_charge_without_and_with_the_hole_e": [0.11, -0.01], "correction_for_the_hole's_images_already_included_eV": 0.0}}], "agreement_of_the_functionals": {"shifts_whose_sign_they_agree_on": 4, "shifts_whose_sign_they_disagree_on": 0, "their_mean_span": "0.13 eV, or 27% of the shifts' mean size"}, "clean_face's_top_atoms'_binding_energies_in_r²SCAN_eV": ["Rh bonded to 9 Rh, 0.0 Å deep: 306.79", "Rh bonded to 12 Rh, 2.2 Å deep: 307.41"], "structure": {"about": "In Å, with z along the outward normal. The atoms with lines are numbered, and the rest of the species and the slab's nearest atoms follow.", "cell_ang": [[10.714, 0.0, 0.0], [-5.357, 9.279, 0.0], [0.0, 0.0, 23.0]], "atoms": ["O1 0.00 0.00 0.00", "C2 0.85 -0.46 1.12", "C3 2.22 0.17 1.01", "Rh4 0.22 -0.15 -2.20", "C 0.13 -0.02 2.39", "C 0.90 -1.96 1.00", "H 0.69 -0.35 3.26", "H -0.87 -0.44 2.42", "H 0.05 1.07 2.43", "H -0.10 -2.39 0.97", "H 1.43 -2.26 0.08", "H 1.44 -2.39 1.85", "H 2.73 -0.17 0.09", "H 2.17 1.26 0.98", "H 2.85 -0.13 1.85", "H -0.14 0.96 0.09", "Rh 2.91 -0.14 -2.28", "Rh 1.56 -2.48 -2.28", "Rh 1.55 0.63 -4.41", "Rh 0.22 -1.68 -4.41", "Rh -1.14 -2.48 -2.29", "Rh -1.12 0.63 -4.41", "Rh 1.56 2.19 -2.28", "Rh -2.48 -0.14 -2.28", "Rh -1.13 2.20 -2.28"]}, "run_times": ["the ground state of a slab in VASP, in PBEsol and then RPBE and then r²SCAN (79 atoms): 1,218 s on 16 vCPUs (AMD EPYC).", "a core hole of a slab in VASP, in PBEsol and then RPBE and then r²SCAN, 4 runs (79 atoms): 1,498 to 3,706 s each on 16 vCPUs (AMD EPYC)."]}